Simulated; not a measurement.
{"formula": "InAs", "space_group": "F-43m", "property": "point defect", "of": {"defect": "C on As's site"}, "method": {"name": "r²SCAN+rVV10 supercell at one k-point, searched from several starting structures in PBEsol, corrected for its size, and set against HSE06's band edges, with the energies of the states that are stable or nearly so from a larger supercell of 128 atoms", "program": "VASP 6.6.1, with our DFT code for the band edges and the permittivity, and pydefect 0.10.1 for the correction", "known_error": "Twenty-four acceptors' levels were 0.26 eV from measured ones on average, and mostly too deep; formation energies were 0.5 eV off for Schottky and Frenkel pairs, nearly all in halides, and a like calculation of neutral oxygen vacancies was 0.8 eV off; those tests had no larger supercell, with which 21 acceptors' error fell from 0.22 to 0.16 eV."}, "notes": ["Only the nearest neighbours are listed, so longer bonds may be left out."], "caution": "Some of these results are doubtful; see the notes after them.", "values": {"host_band_gap_eV": 0.43, "stable_charges": [0, -1], "transition_levels": [{"charges": "0/-1", "above_valence_band_eV": 0.02, "below_conduction_band_eV": 0.4, "kind": "shallow acceptor"}], "formation_energy_with_fermi_level_at_valence_band_top_eV": {"0": 2.86, "-1": 2.88}, "formation_energy_with_fermi_level_in_mid_gap_eV": 2.67, "growth_for_these_energies": {"favours_the_defect": "most", "chemical_potentials_from_elements_at_0_K_eV": {"C": 0.0, "As": -0.72}, "in_equilibrium_with": ["elemental C", "elemental In"]}}, "structure": {"cell": {"a": 6.082}, "sites": [["In", "4a", 0, 0, 0], ["As", "4c", 0.25, 0.25, 0.25]], "relaxed_in": "r²SCAN+rVV10", "starting_structure": "a measured one from the Crystallography Open Database"}, "ground_state": {"method": "r²SCAN+rVV10", "program": "our DFT code", "energy_above_hull_meV_per_atom": 0, "magnetic_order": "none"}, "notes_on_the_results": {"notes": ["Charges from +1 to −1 were calculated, in a supercell of 54 atoms whose images lie 12.9 Å apart. There, at one mean-value k-point, away from Γ, VASP relaxed eight defect structures with PBEsol, and then, with r²SCAN+rVV10, the best at each charge that the defect held. A relaxation stops, often at its first step in the second functional, once it is predicted to gain under 4 meV more in the first or 8 meV in the second, and that gain is counted. One that runs out of steps may have up to 50 meV left. The size correction (after Kumagai and Oba) uses a static permittivity of 14.9, from our DFT code's perturbation theory with r²SCAN. That functional gives this crystal a direct gap of only 0.15 eV, so the permittivity is a rough one, from a coarse k-mesh that avoids the points of high symmetry.", "Aligned by the mean electrostatic potential, HSE06's valence-band top lies 0.14 eV below r²SCAN+rVV10's, and its conduction-band bottom 0.15 eV above r²SCAN+rVV10's, whose gap is 0.13 eV with the supercell's settings. Unless it is said below, a deep level stays put while those edges move, so its depth changes by that edge's shift.", "With r²SCAN+rVV10, VASP also relaxed the states that are stable or nearly so in a larger supercell, of 128 atoms whose images lie 17.2 Å apart, and corrected them likewise. That changed their energies by −0.11 eV at −1. The results include those changes, while the structures and any other state's energy are the first cell's. Counting from the valence-band top, the first cell alone gave (0/−1) shallow, about 0.023 eV from the valence-band top by a hydrogen-like model. A still larger cell might move the formation energy by up to as much again, either way.", "The level (0/−1) is shallow: no deeper state of its hole was found by a search that began in PBEsol, and a hydrogen-like model with a calculated band mass of 0.37 free-electron masses binds it by roughly 0.023 eV.", "At a charge of −1, it has 4 In at 2.25 Å, where As had 4 In at 2.63 Å.", "With the Fermi level at the valence-band top, the formation energy is 4.71 eV at a charge of +1. By these runs that charge is never stable, and in a larger cell the defect may not keep it.", "The remaining notes are on the crystal's structure and ground state.", "In r²SCAN+rVV10, a gap as narrow as this crystal's is often half the real one, or less."]}, "run_times": {"this_property": ["Our DFT code, r²SCAN single point, 2 runs (2 atoms): 2 s (6×6×6 k-mesh) and 6 s (9×9×9 k-mesh) on 4 vCPUs (AMD EPYC 9R45).", "Our DFT code, r²SCAN single point with band energies, 4 runs (2 atoms, 7×7×7 k-mesh): from 3 s (bands at 2 k-points) to 5 s (bands at 4 k-points) on 4 vCPUs, summing to 16 s.", "Our DFT code, HSE06 single point with band energies, 2 runs (2 atoms, 7×7×7 k-mesh): 5 s (bands at 1 k-point) and 17 s (bands at 2 k-points) on 16 vCPUs (AMD EPYC).", "Our DFT code, r²SCAN DFPT permittivity and Born charges with their ground state (2 atoms, 5×5×5 k-mesh): 16 s on 4 vCPUs (Intel Xeon Platinum 8488C).", "Our DFT code, r²SCAN DFPT Γ-point phonons with their ground state (2 atoms, 5×5×5 k-mesh): 31 s on 4 vCPUs (Intel Xeon Platinum 8259CL).", "pydefect, finite-size charge corrections, 8 runs: 2 to 3 s each on 4 vCPUs, summing to 17 s.", "Its runs, timed or not, include those on the perfect crystal, and any on an element, but not those behind its hull of competing phases."]}}